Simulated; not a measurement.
{"formula": "YNiP2", "space_group": "P4/nmm", "property": "relaxed structure and formation energy", "method": {"name": "r²SCAN", "program": "dft", "known_error": "On compounds other than oxides and halides in our tests, it missed measured formation enthalpies by 0.06 eV per atom and volumes by 1.6% on average. Its competing phases and elements may have used any of our builds. Put on one zero, their energies agreed within 0.13 meV per atom in nine of ten, but about one magnetic run in fifty ended in another state."}, "notes": ["A learned potential took the relaxation's first steps, and DFT finished it. No distortion of lower symmetry was looked for, except any that an order of spins or orbitals brings, so the crystal may be unstable against one.", "The hull is built from a list of measured and predicted phases of these elements, in the same method. Most of those were relaxed by a learned potential and then loosely by DFT, which in a few left the potential's cell as it was.", "In our tests the cohesive energies of 22 transition metals missed by 0.4 eV per atom on average, and a compound carries its elements' errors in proportion.", "The states at the Fermi level are averaged over about 0.1 eV.", "A label such as P1 counts that element's sites, in the structure's order.", "The formation energy is relative to hcp Y (ferromagnetic in r²SCAN, unlike the real metal; the moments lower that metal by about 40 meV per Y atom), ferromagnetic fcc Ni and black P (measured enthalpies usually start from red P or else from white P, which lies higher)."], "caution": "Some of these results are doubtful; see the notes after them.", "structure": {"origin_choice": 2, "cell": {"a": 3.729, "c": 9.454}, "sites": [["Y", "2c", 0.25, 0.25, 0.2671], ["Ni", "2a", 0.75, 0.25, 0], ["P", "2b", 0.75, 0.25, 0.5], ["P", "2c", 0.25, 0.25, 0.868]], "relaxed_in": "r²SCAN", "before_relaxation": {"source": "a calculated one from the Alexandria database", "space_group": "P4/nmm", "origin_choice": 2, "cell": {"a": 3.747, "c": 9.445}, "sites": [["Y", "2c", 0.25, 0.25, 0.267], ["Ni", "2a", 0.75, 0.25, 0], ["P", "2b", 0.75, 0.25, 0.5], ["P", "2c", 0.25, 0.25, 0.8655]]}}, "values": {"formation_energy_eV_per_atom": -1.075, "energy_above_hull_meV_per_atom": 111, "cohesive_energy_eV_per_atom": 4.96, "band_gap_eV": 0.0, "states_at_fermi_level_per_eV_per_atom": 0.71, "unenhanced_sommerfeld_coefficient_mJ_per_K2_per_mol_of_atoms": 1.68, "density_g_per_cm3": 5.29, "volume_Å3_per_atom": 16.43, "magnetic_order": "none", "dimensions_of_bonding": 3, "is_polar": false, "nearest_neighbours_Å": {"Ni–P": 2.24, "P–P": 2.64, "Y–P": 2.89}, "neighbours": {"Y": "8 P (4 at 2.89 and 4 at 2.93 Å) and 4 Ni at 3.14 Å [1 more P at 3.77 Å]", "Ni": "4 P at 2.24 Å, 4 Ni at 2.64 Å and 4 Y at 3.14 Å [NiP₄ tetrahedron]", "P1": "4 P at 2.64 Å and 4 Y at 2.89 Å", "P2": "4 Ni at 2.24 Å and 4 Y at 2.93 Å"}, "shortest_distances_of_other_pairs_Å": {"Y–Y": 3.73}, "lowest_mixture_of_other_formulas": [{"formula": "YNi2P2", "space_group": "I4/mmm", "share_of_atoms": 0.417, "formation_energy_eV_per_atom": -1.088, "structure_is_from": "the Materials Project"}, {"formula": "YP", "space_group": "Fm-3m", "share_of_atoms": 0.333, "formation_energy_eV_per_atom": -1.872, "structure_is_from": "the Materials Project"}, {"formula": "NiP2", "space_group": "Pnnm", "share_of_atoms": 0.25, "formation_energy_eV_per_atom": -0.436, "structure_is_by_analogy": true}], "energy_above_that_mixture_meV_per_atom": 111}, "notes_on_the_results": {"notes": ["Through its 8 P, Y shares faces with 4 Y, edges with 4 Y and 4 Ni, and corners with 4 Y and 8 Ni. Through its 4 P, Ni shares edges with 4 Y and 4 Ni, and corners with 8 Y and 4 Ni (Ni–P–Ni 112°).", "Another structure of this formula, one from Alexandria in space group I-4m2, lies 77 meV per atom below the crystal. That structure has a formation energy of −1.153 eV per atom and 16.6 Å³ per atom, and is listed with 4 atoms in its primitive cell. On its own mesh of k-points, that structure's gap is zero in r²SCAN.", "The NiP₂ in the mixture lies 20 meV per atom below a measured form, which is in space group C2/c (COD 1526196).", "No lower state came from starting with parallel or opposed spins. The first, coarse run had moments, which died in the relaxation."]}, "run_times": {"relaxation_and_ground_state": ["The learned potential PET-OMat, first guess at the structure, which DFT may not use (8 atoms): 9 s on 4 vCPUs (Intel Xeon).", "r²SCAN single point, 8 runs: from 9 s (8 atoms, 72 k-points, spin-polarised) to 41 s (16 atoms, 128 k-points, spin-polarised, light settings) on 4 vCPUs (Intel Xeon), summing to 2.5 min.", "r²SCAN single point, 2 runs (16 atoms, 128 k-points, spin-polarised, light settings): 12 to 16 s each on 16 vCPUs (Intel Xeon).", "r²SCAN relaxation, 2 runs (8 atoms, 294 k-points, spin-polarised, 7 steps): 23 to 28 s each on 16 vCPUs (Intel Xeon).", "r²SCAN single point with band energies (8 atoms, 384 k-points, bands at 164 k-points): 13 s on 4 vCPUs (Intel Xeon).", "Together these used 32 vCPU-minutes."]}}